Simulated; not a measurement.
{"material": "amorphous Hf₂Nb₂O₉ on 4H-SiC", "family": "amorphous insulators on GaN and silicon carbide", "design": {"channel": "4H-SiC", "host": "Hf", "guest": "Nb", "share": 0.5, "nitrogen": 0}, "what": "one periodic stack of amorphous Hf₂Nb₂O₉ and 4H-SiC(0001), with two interfaces", "formula": "Hf14Nb14C120H24O75Si120", "method": "Quenched from the melt with the learned potential PET-MAD, and partly relaxed in r²SCAN with the channel's inner planes held. The barriers use this stack's line-up, HSE06 edges for the channel, and dielectric-dependent PBE0 edges for the vibrating glass. The channel is two mirrored halves, whose backs are capped with hydrogen and face each other across a gap.", "check_against_measurements": {"summary": "Barriers for holes were compared with 18 photoemission values from three groups, mostly of simple oxides on GaN. A change of insulator within one group's values was 0.63 eV off, against 1.03 eV for predicting no change, but among the metal oxides alone it was hardly better than predicting no change. Barriers for electrons failed the same check (1.6 eV off, no better than no change), and oxynitrides, the interface's own dipole and the other properties are unchecked.", "properties": {"barrier for holes": {"bar": "missed, with an error in a change of 0.63 eV, where 0.5 was allowed and predicting no change gives 1.03", "least_change_taken_as_resolved": "0.65 eV"}}, "failed": {"barrier for electrons": "an error in a change of 1.63 eV, against a bar of 0.50 and 1.60 for predicting no change"}}, "known_limit": "Against 12 measured cases on GaN and SiC, ten of this method's conduction edges were within about 0.8 eV, as often high as low. MgO's was about 3 eV too low, and that of an oxide of Al and Ti 1.5 eV too high. So a change in the barrier for electrons between insulators was no better than predicting none.", "caveats": ["By our own rule, a cell is partly crystallised if its cations' strongest Bragg peak is over half a perfect crystal's. Glassy ones have 0.15 to 0.4 of it, and some lie between.", "The hybrid's gaps of these glasses can miss those of real films by about 2 eV either way. Silica's is 9.9 eV against a measured 8.9 (Afanas'ev and Stesmans, 2000), and MgO's barriers on GaN are 2.3 eV for holes and 0.1 for electrons, against a measured 1.2 and 2.8 (Supardan and colleagues, 2019)."], "against_photoemission": "This very pair wasn't compared. In the check's Al₂Hf₂O₇ on 4H-SiC, the insulator's conduction edge over the channel's valence edge is 0.24 eV below one group's measured value, and the barrier for holes is 1.01 eV above one group's measured value. In the check's HfO₂ on 4H-SiC, the insulator's conduction edge over the channel's valence edge is 0.23 eV above one group's measured value, and the barrier for holes is 0.57 eV above one group's measured value. This design may miss by another amount.", "quench_ps": 14.1, "partly_crystallised": false, "strongest_bragg_peak_of_the_cations": 0.312, "barriers_ev": {"electrons": -0.057, "holes": 2.403}, "r2scan_gap_at_one_k_point_ev": 2.179, "largest_force_left_ev_angstrom": 0.063, "structure_from_learned_potential": {"lattice_angstrom": [[9.228, 5.328, 0.0], [-9.228, 5.328, 0.0], [0.0, 0.0, 44.055]], "sites_fractional": [["Si", 0.0009, 0.5013, 0.622], ["Si", 0.1672, 0.8334, 0.6211], ["Si", 0.0028, 0.0026, 0.6195], ["Si", 0.1727, 0.3379, 0.6213], ["Si", 0.3407, 0.6775, 0.6242], ["Si", 0.3257, 0.1595, 0.6243], ["Si", 0.5032, 0.5057, 0.6225], ["Si", 0.6663, 0.8377, 0.6229], ["Si", 0.5013, 0.0027, 0.6216], ["Si", 0.6706, 0.3369, 0.622], ["Si", 0.8338, 0.6689, 0.6219], ["Si", 0.8386, 0.1685, 0.6224], ["C", 0.1695, 0.6675, 0.6086], ["C", 0.3346, 0.0008, 0.6077], ["C", 0.1689, 0.17, 0.6071], ["C", 0.3377, 0.5073, 0.6089], ["C", 0.5035, 0.8383, 0.6074], ["C", 0.4978, 0.332, 0.6099], ["C", 0.6682, 0.672, 0.6079], ["C", 0.8338, 0.0012, 0.6078], ["C", 0.6708, 0.1696, 0.6089], ["C", 0.8354, 0.5028, 0.6073], ["C", 0.0009, 0.8343, 0.607], ["C", 0.0026, 0.3346, 0.6076], ["Si", 0.1675, 0.6666, 0.5653], ["Si", 0.3336, 0.0004, 0.565], ["Si", 0.1676, 0.1675, 0.5647], ["Si", 0.3343, 0.5019, 0.5655], ["Si", 0.5003, 0.8337, 0.5649], ["Si", 0.499, 0.3327, 0.5659], ["Si", 0.6667, 0.6678, 0.5651], ["Si", 0.8328, 1.0, 0.5648], ["Si", 0.6676, 0.1673, 0.5653], ["Si", 0.8336, 0.5005, 0.5648], ["Si", 0.9999, 0.833, 0.5646], ["Si", 0.0001, 0.3333, 0.5649], ["C", 0.1667, 0.5, 0.5507], ["C", 0.3333, 0.8333, 0.5507], ["C", 0.1667, 1.0, 0.5507], ["C", 0.3333, 0.3333, 0.5507], ["C", 0.5, 0.6667, 0.5507], ["C", 0.5, 0.1667, 0.5507], ["C", 0.6667, 0.5, 0.5507], ["C", 0.8333, 0.8333, 0.5507], ["C", 0.6667, 1.0, 0.5507], ["C", 0.8333, 0.3333, 0.5507], ["C", 0.0, 0.6667, 0.5507], ["C", 0.0, 0.1667, 0.5507], ["Si", 0.1667, 0.5, 0.5077], ["Si", 0.3333, 0.8333, 0.5077], ["Si", 0.1667, 1.0, 0.5077], ["Si", 0.3333, 0.3333, 0.5077], ["Si", 0.5, 0.6667, 0.5077], ["Si", 0.5, 0.1667, 0.5077], ["Si", 0.6667, 0.5, 0.5077], ["Si", 0.8333, 0.8333, 0.5077], ["Si", 0.6667, 1.0, 0.5077], ["Si", 0.8333, 0.3333, 0.5077], ["Si", 0.0, 0.6667, 0.5077], ["Si", 0.0, 0.1667, 0.5077], ["C", 0.1667, 0.6667, 0.4934], ["C", 0.3333, 0.0, 0.4934], ["C", 0.1667, 0.1667, 0.4934], ["C", 0.3333, 0.5, 0.4934], ["C", 0.5, 0.8333, 0.4934], ["C", 0.5, 0.3333, 0.4934], ["C", 0.6667, 0.6667, 0.4934], ["C", 0.8333, 0.0, 0.4934], ["C", 0.6667, 0.1667, 0.4934], ["C", 0.8333, 0.5, 0.4934], ["C", 0.0, 0.8333, 0.4934], ["C", 0.0, 0.3333, 0.4934], ["Si", 0.1667, 0.6667, 0.4506], ["Si", 0.3333, 0.0, 0.4506], ["Si", 0.1667, 0.1667, 0.4506], ["Si", 0.3333, 0.5, 0.4506], ["Si", 0.5, 0.8333, 0.4506], ["Si", 0.5, 0.3333, 0.4506], ["Si", 0.6667, 0.6667, 0.4506], ["Si", 0.8333, 0.0, 0.4506], ["Si", 0.6667, 0.1667, 0.4506], ["Si", 0.8333, 0.5, 0.4506], ["Si", 0.0, 0.8333, 0.4506], ["Si", 0.0, 0.3333, 0.4506], ["C", 1.0, 0.5, 0.4364], ["C", 0.1667, 0.8333, 0.4364], ["C", 0.0, 0.0, 0.4364], ["C", 0.1667, 0.3333, 0.4364], ["C", 0.3333, 0.6667, 0.4364], ["C", 0.3333, 0.1667, 0.4364], ["C", 0.5, 0.5, 0.4364], ["C", 0.6667, 0.8333, 0.4364], ["C", 0.5, 1.0, 0.4364], ["C", 0.6667, 0.3333, 0.4364], ["C", 0.8333, 0.6667, 0.4364], ["C", 0.8333, 0.1667, 0.4364], ["Si", 1.0, 0.5, 0.3934], ["Si", 0.1667, 0.8333, 0.3934], ["Si", 0.0, 0.0, 0.3934], ["Si", 0.1667, 0.3333, 0.3934], ["Si", 0.3333, 0.6667, 0.3934], ["Si", 0.3333, 0.1667, 0.3934], ["Si", 0.5, 0.5, 0.3934], ["Si", 0.6667, 0.8333, 0.3934], ["Si", 0.5, 1.0, 0.3934], ["Si", 0.6667, 0.3333, 0.3934], ["Si", 0.8333, 0.6667, 0.3934], ["Si", 0.8333, 0.1667, 0.3934], ["C", 0.1667, 0.6667, 0.3791], ["C", 0.3333, 0.0, 0.3791], ["C", 0.1667, 0.1667, 0.3791], ["C", 0.3333, 0.5, 0.3791], ["C", 0.5, 0.8333, 0.3791], ["C", 0.5, 0.3333, 0.3791], ["C", 0.6667, 0.6667, 0.3791], ["C", 0.8333, 0.0, 0.3791], ["C", 0.6667, 0.1667, 0.3791], ["C", 0.8333, 0.5, 0.3791], ["C", 0.0, 0.8333, 0.3791], ["C", 0.0, 0.3333, 0.3791], ["H", 0.1667, 0.6667, 0.3548], ["H", 0.3333, 0.0, 0.3548], ["H", 0.1667, 0.1667, 0.3548], ["H", 0.3333, 0.5, 0.3548], ["H", 0.5, 0.8333, 0.3548], ["H", 0.5, 0.3333, 0.3548], ["H", 0.6667, 0.6667, 0.3548], ["H", 0.8333, 0.0, 0.3548], ["H", 0.6667, 0.1667, 0.3548], ["H", 0.8333, 0.5, 0.3548], ["H", 0.0, 0.8333, 0.3548], ["H", 0.0, 0.3333, 0.3548], ["Si", 0.9967, 0.5018, 0.9993], ["Si", 0.1643, 0.8374, 0.9985], ["Si", 0.9954, 0.0007, 0.9998], ["Si", 0.1647, 0.3319, 0.9989], ["Si", 0.3307, 0.6699, 0.0003], ["Si", 0.333, 0.1685, 0.0011], ["Si", 0.496, 0.5008, 0.0021], ["Si", 0.662, 0.8326, 0.001], ["Si", 0.4955, 0.0009, 0.0004], ["Si", 0.664, 0.3338, 0.0007], ["Si", 0.8237, 0.6661, 0.9996], ["Si", 0.8288, 0.1656, 0.9993], ["C", 0.1635, 0.6691, 0.0135], ["C", 0.3306, 0.0004, 0.0149], ["C", 0.164, 0.1661, 0.0143], ["C", 0.3283, 0.5008, 0.0142], ["C", 0.4973, 0.8351, 0.0146], ["C", 0.4984, 0.335, 0.0151], ["C", 0.6616, 0.6679, 0.0157], ["C", 0.8292, 0.0002, 0.0145], ["C", 0.6639, 0.1663, 0.0145], ["C", 0.8307, 0.5019, 0.014], ["C", 0.9953, 0.8327, 0.0131], ["C", 0.997, 0.3331, 0.013], ["Si", 0.166, 0.6673, 0.0567], ["Si", 0.3328, 0.9998, 0.0572], ["Si", 0.166, 0.1664, 0.057], ["Si", 0.3321, 0.5001, 0.0571], ["Si", 0.4997, 0.8337, 0.0573], ["Si", 0.4999, 0.3335, 0.0575], ["Si", 0.6662, 0.6671, 0.0577], ["Si", 0.8326, 0.0002, 0.0571], ["Si", 0.6663, 0.1664, 0.0571], ["Si", 0.8331, 0.5006, 0.0569], ["Si", 0.9993, 0.8331, 0.0565], ["Si", 0.9994, 0.3331, 0.0564], ["C", 0.1667, 0.5, 0.0713], ["C", 0.3333, 0.8333, 0.0713], ["C", 0.1667, 1.0, 0.0713], ["C", 0.3333, 0.3333, 0.0713], ["C", 0.5, 0.6667, 0.0713], ["C", 0.5, 0.1667, 0.0713], ["C", 0.6667, 0.5, 0.0713], ["C", 0.8333, 0.8333, 0.0713], ["C", 0.6667, 1.0, 0.0713], ["C", 0.8333, 0.3333, 0.0713], ["C", 0.0, 0.6667, 0.0713], ["C", 0.0, 0.1667, 0.0713], ["Si", 0.1667, 0.5, 0.1143], ["Si", 0.3333, 0.8333, 0.1143], ["Si", 0.1667, 1.0, 0.1143], ["Si", 0.3333, 0.3333, 0.1143], ["Si", 0.5, 0.6667, 0.1143], ["Si", 0.5, 0.1667, 0.1143], ["Si", 0.6667, 0.5, 0.1143], ["Si", 0.8333, 0.8333, 0.1143], ["Si", 0.6667, 1.0, 0.1143], ["Si", 0.8333, 0.3333, 0.1143], ["Si", 0.0, 0.6667, 0.1143], ["Si", 0.0, 0.1667, 0.1143], ["C", 0.1667, 0.6667, 0.1286], ["C", 0.3333, 0.0, 0.1286], ["C", 0.1667, 0.1667, 0.1286], ["C", 0.3333, 0.5, 0.1286], ["C", 0.5, 0.8333, 0.1286], ["C", 0.5, 0.3333, 0.1286], ["C", 0.6667, 0.6667, 0.1286], ["C", 0.8333, 0.0, 0.1286], ["C", 0.6667, 0.1667, 0.1286], ["C", 0.8333, 0.5, 0.1286], ["C", 0.0, 0.8333, 0.1286], ["C", 0.0, 0.3333, 0.1286], ["Si", 0.1667, 0.6667, 0.1715], ["Si", 0.3333, 0.0, 0.1715], ["Si", 0.1667, 0.1667, 0.1715], ["Si", 0.3333, 0.5, 0.1715], ["Si", 0.5, 0.8333, 0.1715], ["Si", 0.5, 0.3333, 0.1715], ["Si", 0.6667, 0.6667, 0.1715], ["Si", 0.8333, 0.0, 0.1715], ["Si", 0.6667, 0.1667, 0.1715], ["Si", 0.8333, 0.5, 0.1715], ["Si", 0.0, 0.8333, 0.1715], ["Si", 0.0, 0.3333, 0.1715], ["C", 1.0, 0.5, 0.1856], ["C", 0.1667, 0.8333, 0.1856], ["C", 0.0, 0.0, 0.1856], ["C", 0.1667, 0.3333, 0.1856], ["C", 0.3333, 0.6667, 0.1856], ["C", 0.3333, 0.1667, 0.1856], ["C", 0.5, 0.5, 0.1856], ["C", 0.6667, 0.8333, 0.1856], ["C", 0.5, 1.0, 0.1856], ["C", 0.6667, 0.3333, 0.1856], ["C", 0.8333, 0.6667, 0.1856], ["C", 0.8333, 0.1667, 0.1856], ["Si", 1.0, 0.5, 0.2286], ["Si", 0.1667, 0.8333, 0.2286], ["Si", 0.0, 0.0, 0.2286], ["Si", 0.1667, 0.3333, 0.2286], ["Si", 0.3333, 0.6667, 0.2286], ["Si", 0.3333, 0.1667, 0.2286], ["Si", 0.5, 0.5, 0.2286], ["Si", 0.6667, 0.8333, 0.2286], ["Si", 0.5, 1.0, 0.2286], ["Si", 0.6667, 0.3333, 0.2286], ["Si", 0.8333, 0.6667, 0.2286], ["Si", 0.8333, 0.1667, 0.2286], ["C", 0.1667, 0.6667, 0.2429], ["C", 0.3333, 0.0, 0.2429], ["C", 0.1667, 0.1667, 0.2429], ["C", 0.3333, 0.5, 0.2429], ["C", 0.5, 0.8333, 0.2429], ["C", 0.5, 0.3333, 0.2429], ["C", 0.6667, 0.6667, 0.2429], ["C", 0.8333, 0.0, 0.2429], ["C", 0.6667, 0.1667, 0.2429], ["C", 0.8333, 0.5, 0.2429], ["C", 0.0, 0.8333, 0.2429], ["C", 0.0, 0.3333, 0.2429], ["H", 0.1667, 0.6667, 0.2672], ["H", 0.3333, 0.0, 0.2672], ["H", 0.1667, 0.1667, 0.2672], ["H", 0.3333, 0.5, 0.2672], ["H", 0.5, 0.8333, 0.2672], ["H", 0.5, 0.3333, 0.2672], ["H", 0.6667, 0.6667, 0.2672], ["H", 0.8333, 0.0, 0.2672], ["H", 0.6667, 0.1667, 0.2672], ["H", 0.8333, 0.5, 0.2672], ["H", 0.0, 0.8333, 0.2672], ["H", 0.0, 0.3333, 0.2672], ["O", 0.8787, 0.2124, 0.7665], ["O", 0.6081, 0.9481, 0.8575], ["Nb", 0.2857, 0.9133, 0.7952], ["O", 0.0026, 0.6753, 0.8991], ["O", 0.6105, 0.2047, 0.8517], ["O", 0.8248, 0.3307, 0.905], ["Hf", 0.4571, 0.0235, 0.8678], ["O", 0.8514, 0.2002, 0.8391], ["O", 0.4299, 0.4479, 0.9076], ["O", 0.2838, 0.1195, 0.6601], ["Nb", 0.659, 0.4902, 0.6821], ["Nb", 0.3655, 0.425, 0.7851], ["O", 0.2457, 0.7523, 0.772], ["O", 0.4913, 0.9997, 0.9626], ["Hf", 0.6682, 0.1962, 0.9325], ["Hf", 0.0305, 0.3485, 0.6828], ["O", 0.5, 0.3405, 0.7023], ["O", 0.8159, 0.1523, 0.9615], ["O", 0.7989, 0.6738, 0.7869], ["O", 0.2829, 0.2988, 0.7465], ["O", 0.9532, 0.9912, 0.7741], ["Nb", 0.7944, 0.3606, 0.8404], ["O", 0.6641, 0.3231, 0.9641], ["Hf", 0.4248, 0.2177, 0.7377], ["O", 0.4872, 0.0146, 0.7185], ["O", 0.9546, 0.8997, 0.7075], ["Hf", 0.2232, 0.3168, 0.9192], ["O", 0.204, 0.214, 0.7985], ["O", 0.393, 0.6501, 0.8501], ["O", 0.9959, 0.5065, 0.9625], ["Nb", 0.213, 0.1805, 0.8405], ["O", 0.1731, 0.3265, 0.9624], ["O", 0.1587, 0.8332, 0.6579], ["O", 0.6561, 0.8291, 0.9629], ["O", 0.8997, 0.0836, 0.8939], ["O", 0.9694, 0.5554, 0.76], ["O", 0.5578, 0.9532, 0.7837], ["O", 0.2432, 0.0589, 0.7195], ["O", 0.6669, 0.8582, 0.6612], ["O", 0.5232, 0.5226, 0.6596], ["Nb", 0.4951, 0.875, 0.6904], ["O", 0.3061, 0.0772, 0.8508], ["O", 0.5133, 0.7033, 0.914], ["O", 0.7663, 0.3733, 0.7989], ["O", 0.1785, 0.344, 0.6586], ["O", 0.8575, 0.1662, 0.6606], ["Nb", 0.4613, 0.8245, 0.9319], ["O", 0.6496, 0.2714, 0.7459], ["O", 0.9863, 0.1734, 0.7131], ["O", 0.0098, 0.0568, 0.8389], ["O", 0.45, 0.6246, 0.7909], ["O", 0.7412, 0.8763, 0.821], ["O", 0.6817, 0.9522, 0.7164], ["Hf", 0.6545, 0.0834, 0.7494], ["Nb", 0.1692, 0.6653, 0.7321], ["O", 0.1821, 0.1097, 0.913], ["O", 0.9968, 0.4859, 0.6588], ["O", 0.5044, 0.0015, 0.6589], ["Hf", 0.9834, 0.4142, 0.7868], ["O", 0.818, 0.6557, 0.6586], ["O", 0.7891, 0.6601, 0.9636], ["Hf", 0.8522, 0.9877, 0.6886], ["O", 0.1171, 0.7759, 0.7123], ["Hf", 0.2854, 0.0254, 0.9326], ["Nb", 0.8207, 0.0349, 0.8549], ["O", 0.3463, 0.8679, 0.9059], ["O", 0.147, 0.45, 0.909], ["O", 0.7536, 0.568, 0.7195], ["O", 0.7981, 0.7983, 0.9116], ["O", 0.788, 0.511, 0.8571], ["Hf", 0.0631, 0.191, 0.7569], ["O", 0.3428, 0.171, 0.9644], ["O", 0.3698, 0.8796, 0.8304], ["O", 0.0016, 0.465, 0.8298], ["O", 0.4087, 0.3964, 0.8282], ["O", 0.3426, 0.6926, 0.9632], ["O", 0.0021, 0.9994, 0.6568], ["O", 0.4833, 0.1397, 0.9086], ["Nb", 0.9037, 0.8502, 0.8046], ["O", 0.1635, 0.4076, 0.7777], ["O", 0.3682, 0.7135, 0.6606], ["O", 0.6431, 0.9959, 0.9187], ["Hf", 0.8277, 0.983, 0.9342], ["O", 0.0936, 0.4717, 0.7193], ["O", 0.6317, 0.6278, 0.8642], ["Nb", 0.1345, 0.9551, 0.6868], ["Hf", 0.7473, 0.4919, 0.7605], ["O", 0.225, 0.3134, 0.8694], ["O", 0.3833, 0.0897, 0.7774], ["Hf", 0.0046, 0.5034, 0.9185], ["O", 0.4974, 0.5045, 0.9652], ["O", 0.6846, 0.3524, 0.6594], ["O", 0.1028, 0.8805, 0.8033], ["O", 0.916, 0.7979, 0.8484], ["O", 0.7035, 0.5227, 0.912], ["O", 0.9786, 0.004, 0.9631], ["O", 0.3608, 0.7307, 0.718], ["Hf", 0.5216, 0.8095, 0.8177], ["Nb", 0.4388, 0.5187, 0.8647], ["O", 0.1744, 0.859, 0.9618], ["Nb", 0.6302, 0.6135, 0.9338], ["Nb", 0.8451, 0.6815, 0.882], ["O", 0.5272, 0.4147, 0.769]]}, "structure_after_r2scan": {"lattice_angstrom": [[9.228, 5.328, 0.0], [-9.228, 5.328, 0.0], [0.0, 0.0, 44.055]], "sites_fractional": [["Si", 0.0012, 0.4983, 0.622], ["Si", 0.1668, 0.8303, 0.6211], ["Si", 0.003, 1.0, 0.6194], ["Si", 0.1728, 0.3355, 0.621], ["Si", 0.3411, 0.6747, 0.6238], ["Si", 0.325, 0.1564, 0.6242], ["Si", 0.5041, 0.5023, 0.6232], ["Si", 0.6665, 0.8353, 0.6225], ["Si", 0.5008, 0.0003, 0.6216], ["Si", 0.6707, 0.3344, 0.6217], ["Si", 0.8337, 0.6657, 0.6219], ["Si", 0.8389, 0.1661, 0.6225], ["C", 0.1694, 0.6651, 0.6086], ["C", 0.3342, 0.9981, 0.6078], ["C", 0.1687, 0.1677, 0.6071], ["C", 0.3388, 0.505, 0.609], ["C", 0.5035, 0.8365, 0.6073], ["C", 0.4978, 0.3294, 0.61], ["C", 0.6681, 0.6692, 0.6082], ["C", 0.8342, 0.9991, 0.6078], ["C", 0.6706, 0.1671, 0.609], ["C", 0.8358, 0.5005, 0.6073], ["C", 0.0009, 0.8317, 0.6072], ["C", 0.0027, 0.3325, 0.6075], ["Si", 0.1674, 0.6662, 0.5653], ["Si", 0.3335, 0.9998, 0.565], ["Si", 0.1675, 0.1671, 0.5646], ["Si", 0.3347, 0.5016, 0.5655], ["Si", 0.5004, 0.8335, 0.5648], ["Si", 0.4987, 0.3321, 0.5659], ["Si", 0.6667, 0.6673, 0.5652], ["Si", 0.8329, 0.9997, 0.5648], ["Si", 0.6676, 0.1668, 0.5653], ["Si", 0.8339, 0.5002, 0.5649], ["Si", 0.9997, 0.8324, 0.5646], ["Si", 0.0001, 0.3328, 0.5649], ["C", 0.1667, 0.5, 0.5507], ["C", 0.3333, 0.8333, 0.5507], ["C", 0.1667, 1.0, 0.5507], ["C", 0.3333, 0.3333, 0.5507], ["C", 0.5, 0.6667, 0.5507], ["C", 0.5, 0.1667, 0.5507], ["C", 0.6667, 0.5, 0.5507], ["C", 0.8333, 0.8333, 0.5507], ["C", 0.6667, 1.0, 0.5507], ["C", 0.8333, 0.3333, 0.5507], ["C", 0.0, 0.6667, 0.5507], ["C", 0.0, 0.1667, 0.5507], ["Si", 0.1667, 0.5, 0.5077], ["Si", 0.3333, 0.8333, 0.5077], ["Si", 0.1667, 1.0, 0.5077], ["Si", 0.3333, 0.3333, 0.5077], ["Si", 0.5, 0.6667, 0.5077], ["Si", 0.5, 0.1667, 0.5077], ["Si", 0.6667, 0.5, 0.5077], ["Si", 0.8333, 0.8333, 0.5077], ["Si", 0.6667, 1.0, 0.5077], ["Si", 0.8333, 0.3333, 0.5077], ["Si", 0.0, 0.6667, 0.5077], ["Si", 0.0, 0.1667, 0.5077], ["C", 0.1667, 0.6667, 0.4934], ["C", 0.3333, 0.0, 0.4934], ["C", 0.1667, 0.1667, 0.4934], ["C", 0.3333, 0.5, 0.4934], ["C", 0.5, 0.8333, 0.4934], ["C", 0.5, 0.3333, 0.4934], ["C", 0.6667, 0.6667, 0.4934], ["C", 0.8333, 0.0, 0.4934], ["C", 0.6667, 0.1667, 0.4934], ["C", 0.8333, 0.5, 0.4934], ["C", 0.0, 0.8333, 0.4934], ["C", 0.0, 0.3333, 0.4934], ["Si", 0.1667, 0.6667, 0.4506], ["Si", 0.3333, 0.0, 0.4506], ["Si", 0.1667, 0.1667, 0.4506], ["Si", 0.3333, 0.5, 0.4506], ["Si", 0.5, 0.8333, 0.4506], ["Si", 0.5, 0.3333, 0.4506], ["Si", 0.6667, 0.6667, 0.4506], ["Si", 0.8333, 0.0, 0.4506], ["Si", 0.6667, 0.1667, 0.4506], ["Si", 0.8333, 0.5, 0.4506], ["Si", 0.0, 0.8333, 0.4506], ["Si", 0.0, 0.3333, 0.4506], ["C", 1.0, 0.5, 0.4364], ["C", 0.1667, 0.8333, 0.4364], ["C", 0.0, 0.0, 0.4364], ["C", 0.1667, 0.3333, 0.4364], ["C", 0.3333, 0.6667, 0.4364], ["C", 0.3333, 0.1667, 0.4364], ["C", 0.5, 0.5, 0.4364], ["C", 0.6667, 0.8333, 0.4364], ["C", 0.5, 1.0, 0.4364], ["C", 0.6667, 0.3333, 0.4364], ["C", 0.8333, 0.6667, 0.4364], ["C", 0.8333, 0.1667, 0.4364], ["Si", 1.0, 0.5, 0.3934], ["Si", 0.1667, 0.8333, 0.3934], ["Si", 0.0, 0.0, 0.3934], ["Si", 0.1667, 0.3333, 0.3934], ["Si", 0.3333, 0.6667, 0.3934], ["Si", 0.3333, 0.1667, 0.3934], ["Si", 0.5, 0.5, 0.3934], ["Si", 0.6667, 0.8333, 0.3934], ["Si", 0.5, 1.0, 0.3934], ["Si", 0.6667, 0.3333, 0.3934], ["Si", 0.8333, 0.6667, 0.3934], ["Si", 0.8333, 0.1667, 0.3934], ["C", 0.1667, 0.6667, 0.3791], ["C", 0.3333, 0.0, 0.3791], ["C", 0.1667, 0.1667, 0.3791], ["C", 0.3333, 0.5, 0.3791], ["C", 0.5, 0.8333, 0.3791], ["C", 0.5, 0.3333, 0.3791], ["C", 0.6667, 0.6667, 0.3791], ["C", 0.8333, 0.0, 0.3791], ["C", 0.6667, 0.1667, 0.3791], ["C", 0.8333, 0.5, 0.3791], ["C", 0.0, 0.8333, 0.3791], ["C", 0.0, 0.3333, 0.3791], ["H", 0.1667, 0.6667, 0.3548], ["H", 0.3333, 0.0, 0.3548], ["H", 0.1667, 0.1667, 0.3548], ["H", 0.3333, 0.5, 0.3548], ["H", 0.5, 0.8333, 0.3548], ["H", 0.5, 0.3333, 0.3548], ["H", 0.6667, 0.6667, 0.3548], ["H", 0.8333, 0.0, 0.3548], ["H", 0.6667, 0.1667, 0.3548], ["H", 0.8333, 0.5, 0.3548], ["H", 0.0, 0.8333, 0.3548], ["H", 0.0, 0.3333, 0.3548], ["Si", 0.9982, 0.5, 0.9991], ["Si", 0.165, 0.8355, 0.9985], ["Si", 0.9963, 0.9999, 0.9993], ["Si", 0.1662, 0.3307, 0.9987], ["Si", 0.3311, 0.6674, 0.0008], ["Si", 0.3333, 0.1672, 0.0006], ["Si", 0.4973, 0.4996, 0.0022], ["Si", 0.6637, 0.8321, 0.0009], ["Si", 0.4968, 0.9993, 0.0005], ["Si", 0.6648, 0.3321, 0.0004], ["Si", 0.8257, 0.6651, 0.9998], ["Si", 0.8299, 0.1642, 0.9989], ["C", 0.1641, 0.6675, 0.0134], ["C", 0.3316, 0.9996, 0.0144], ["C", 0.1647, 0.1648, 0.0139], ["C", 0.3295, 0.4993, 0.0141], ["C", 0.4984, 0.8336, 0.0145], ["C", 0.4991, 0.3334, 0.0147], ["C", 0.663, 0.6671, 0.0155], ["C", 0.8305, 0.9995, 0.0141], ["C", 0.6651, 0.1652, 0.0141], ["C", 0.8318, 0.5004, 0.0136], ["C", 0.9965, 0.8323, 0.0128], ["C", 0.9982, 0.3317, 0.0126], ["Si", 0.166, 0.6669, 0.0567], ["Si", 0.3329, 0.9997, 0.0571], ["Si", 0.166, 0.166, 0.0568], ["Si", 0.3321, 0.4996, 0.0571], ["Si", 0.4999, 0.8335, 0.0573], ["Si", 0.4999, 0.3331, 0.0574], ["Si", 0.6662, 0.667, 0.0577], ["Si", 0.8328, 0.0, 0.057], ["Si", 0.6665, 0.1662, 0.057], ["Si", 0.8332, 0.5002, 0.0567], ["Si", 0.9995, 0.8331, 0.0564], ["Si", 0.9995, 0.3327, 0.0563], ["C", 0.1667, 0.5, 0.0713], ["C", 0.3333, 0.8333, 0.0713], ["C", 0.1667, 1.0, 0.0713], ["C", 0.3333, 0.3333, 0.0713], ["C", 0.5, 0.6667, 0.0713], ["C", 0.5, 0.1667, 0.0713], ["C", 0.6667, 0.5, 0.0713], ["C", 0.8333, 0.8333, 0.0713], ["C", 0.6667, 1.0, 0.0713], ["C", 0.8333, 0.3333, 0.0713], ["C", 0.0, 0.6667, 0.0713], ["C", 0.0, 0.1667, 0.0713], ["Si", 0.1667, 0.5, 0.1143], ["Si", 0.3333, 0.8333, 0.1143], ["Si", 0.1667, 1.0, 0.1143], ["Si", 0.3333, 0.3333, 0.1143], ["Si", 0.5, 0.6667, 0.1143], ["Si", 0.5, 0.1667, 0.1143], ["Si", 0.6667, 0.5, 0.1143], ["Si", 0.8333, 0.8333, 0.1143], ["Si", 0.6667, 1.0, 0.1143], ["Si", 0.8333, 0.3333, 0.1143], ["Si", 0.0, 0.6667, 0.1143], ["Si", 0.0, 0.1667, 0.1143], ["C", 0.1667, 0.6667, 0.1286], ["C", 0.3333, 0.0, 0.1286], ["C", 0.1667, 0.1667, 0.1286], ["C", 0.3333, 0.5, 0.1286], ["C", 0.5, 0.8333, 0.1286], ["C", 0.5, 0.3333, 0.1286], ["C", 0.6667, 0.6667, 0.1286], ["C", 0.8333, 0.0, 0.1286], ["C", 0.6667, 0.1667, 0.1286], ["C", 0.8333, 0.5, 0.1286], ["C", 0.0, 0.8333, 0.1286], ["C", 0.0, 0.3333, 0.1286], ["Si", 0.1667, 0.6667, 0.1715], ["Si", 0.3333, 0.0, 0.1715], ["Si", 0.1667, 0.1667, 0.1715], ["Si", 0.3333, 0.5, 0.1715], ["Si", 0.5, 0.8333, 0.1715], ["Si", 0.5, 0.3333, 0.1715], ["Si", 0.6667, 0.6667, 0.1715], ["Si", 0.8333, 0.0, 0.1715], ["Si", 0.6667, 0.1667, 0.1715], ["Si", 0.8333, 0.5, 0.1715], ["Si", 0.0, 0.8333, 0.1715], ["Si", 0.0, 0.3333, 0.1715], ["C", 1.0, 0.5, 0.1856], ["C", 0.1667, 0.8333, 0.1856], ["C", 0.0, 0.0, 0.1856], ["C", 0.1667, 0.3333, 0.1856], ["C", 0.3333, 0.6667, 0.1856], ["C", 0.3333, 0.1667, 0.1856], ["C", 0.5, 0.5, 0.1856], ["C", 0.6667, 0.8333, 0.1856], ["C", 0.5, 1.0, 0.1856], ["C", 0.6667, 0.3333, 0.1856], ["C", 0.8333, 0.6667, 0.1856], ["C", 0.8333, 0.1667, 0.1856], ["Si", 1.0, 0.5, 0.2286], ["Si", 0.1667, 0.8333, 0.2286], ["Si", 0.0, 0.0, 0.2286], ["Si", 0.1667, 0.3333, 0.2286], ["Si", 0.3333, 0.6667, 0.2286], ["Si", 0.3333, 0.1667, 0.2286], ["Si", 0.5, 0.5, 0.2286], ["Si", 0.6667, 0.8333, 0.2286], ["Si", 0.5, 1.0, 0.2286], ["Si", 0.6667, 0.3333, 0.2286], ["Si", 0.8333, 0.6667, 0.2286], ["Si", 0.8333, 0.1667, 0.2286], ["C", 0.1667, 0.6667, 0.2429], ["C", 0.3333, 0.0, 0.2429], ["C", 0.1667, 0.1667, 0.2429], ["C", 0.3333, 0.5, 0.2429], ["C", 0.5, 0.8333, 0.2429], ["C", 0.5, 0.3333, 0.2429], ["C", 0.6667, 0.6667, 0.2429], ["C", 0.8333, 0.0, 0.2429], ["C", 0.6667, 0.1667, 0.2429], ["C", 0.8333, 0.5, 0.2429], ["C", 0.0, 0.8333, 0.2429], ["C", 0.0, 0.3333, 0.2429], ["H", 0.1667, 0.6667, 0.2672], ["H", 0.3333, 0.0, 0.2672], ["H", 0.1667, 0.1667, 0.2672], ["H", 0.3333, 0.5, 0.2672], ["H", 0.5, 0.8333, 0.2672], ["H", 0.5, 0.3333, 0.2672], ["H", 0.6667, 0.6667, 0.2672], ["H", 0.8333, 0.0, 0.2672], ["H", 0.6667, 0.1667, 0.2672], ["H", 0.8333, 0.5, 0.2672], ["H", 0.0, 0.8333, 0.2672], ["H", 0.0, 0.3333, 0.2672], ["O", 0.8831, 0.1881, 0.7657], ["O", 0.6301, 0.9269, 0.8567], ["Nb", 0.3092, 0.9033, 0.7975], ["O", 0.0066, 0.6643, 0.8984], ["O", 0.6428, 0.1829, 0.8574], ["O", 0.8365, 0.3325, 0.9048], ["Hf", 0.4788, 0.0025, 0.8703], ["O", 0.8709, 0.1878, 0.8304], ["O", 0.4357, 0.4418, 0.9081], ["O", 0.2821, 0.1133, 0.66], ["Nb", 0.6646, 0.4835, 0.6828], ["Nb", 0.3817, 0.3991, 0.786], ["O", 0.2546, 0.7416, 0.7737], ["O", 0.4944, 0.9952, 0.9624], ["Hf", 0.6747, 0.1967, 0.9321], ["Hf", 0.0341, 0.3446, 0.6826], ["O", 0.5079, 0.3309, 0.7033], ["O", 0.8156, 0.1485, 0.9608], ["O", 0.8277, 0.6648, 0.7857], ["O", 0.2961, 0.2799, 0.7476], ["O", 0.9777, 0.9802, 0.773], ["Nb", 0.8068, 0.3551, 0.844], ["O", 0.665, 0.3203, 0.9636], ["Hf", 0.4403, 0.1948, 0.7365], ["O", 0.496, 0.0177, 0.719], ["O", 0.9559, 0.8926, 0.7073], ["Hf", 0.23, 0.3058, 0.9197], ["O", 0.2318, 0.1925, 0.8004], ["O", 0.3924, 0.6278, 0.8492], ["O", 0.0004, 0.5018, 0.9621], ["Nb", 0.2345, 0.1629, 0.8422], ["O", 0.1768, 0.3242, 0.962], ["O", 0.1574, 0.8248, 0.6582], ["O", 0.659, 0.83, 0.9623], ["O", 0.9038, 0.0829, 0.8918], ["O", 0.9813, 0.5194, 0.7626], ["O", 0.5613, 0.9238, 0.784], ["O", 0.248, 0.0447, 0.7192], ["O", 0.667, 0.8552, 0.6609], ["O", 0.5254, 0.5137, 0.6603], ["Nb", 0.4967, 0.8696, 0.6896], ["O", 0.3349, 0.0641, 0.851], ["O", 0.5215, 0.6999, 0.9144], ["O", 0.773, 0.3544, 0.802], ["O", 0.1795, 0.3404, 0.6581], ["O", 0.8588, 0.1619, 0.6605], ["Nb", 0.4676, 0.8183, 0.9335], ["O", 0.6691, 0.2593, 0.7458], ["O", 0.9963, 0.1677, 0.7119], ["O", 0.0273, 0.0422, 0.8391], ["O", 0.4628, 0.5984, 0.7916], ["O", 0.7623, 0.8668, 0.8182], ["O", 0.6834, 0.944, 0.7163], ["Hf", 0.6585, 0.0648, 0.7507], ["Nb", 0.1727, 0.6535, 0.734], ["O", 0.1866, 0.0974, 0.9112], ["O", 0.9985, 0.4808, 0.6588], ["O", 0.5021, 0.998, 0.6592], ["Hf", 0.9848, 0.3756, 0.7918], ["O", 0.8186, 0.65, 0.6588], ["O", 0.7938, 0.6603, 0.9635], ["Hf", 0.8545, 0.9829, 0.6884], ["O", 0.114, 0.7581, 0.7141], ["Hf", 0.2911, 0.0184, 0.9327], ["Nb", 0.8417, 0.0315, 0.8515], ["O", 0.3495, 0.8531, 0.9067], ["O", 0.1532, 0.4363, 0.9078], ["O", 0.7664, 0.5488, 0.7202], ["O", 0.8067, 0.7961, 0.9111], ["O", 0.7798, 0.4979, 0.8577], ["Hf", 0.075, 0.1767, 0.7549], ["O", 0.3416, 0.1679, 0.9635], ["O", 0.3935, 0.8659, 0.832], ["O", 0.0088, 0.4536, 0.8346], ["O", 0.4272, 0.3774, 0.8301], ["O", 0.3432, 0.6857, 0.9634], ["O", 0.0018, 0.9938, 0.6567], ["O", 0.487, 0.1301, 0.909], ["Nb", 0.9268, 0.8403, 0.8039], ["O", 0.1652, 0.3735, 0.7804], ["O", 0.3699, 0.7095, 0.6604], ["O", 0.6438, 0.9939, 0.9167], ["Hf", 0.8312, 0.9813, 0.9326], ["O", 0.1162, 0.4684, 0.7184], ["O", 0.6385, 0.6267, 0.8636], ["Nb", 0.1353, 0.9477, 0.6865], ["Hf", 0.7651, 0.4729, 0.7612], ["O", 0.2379, 0.2994, 0.8694], ["O", 0.4108, 0.0733, 0.7771], ["Hf", 0.0185, 0.4992, 0.9185], ["O", 0.5005, 0.5029, 0.9651], ["O", 0.6857, 0.3475, 0.6591], ["O", 0.1278, 0.8779, 0.8055], ["O", 0.9248, 0.7824, 0.848], ["O", 0.706, 0.5178, 0.912], ["O", 0.979, 0.0031, 0.9622], ["O", 0.3666, 0.7339, 0.7183], ["Hf", 0.5391, 0.7876, 0.8181], ["Nb", 0.446, 0.5048, 0.8649], ["O", 0.1761, 0.8537, 0.9616], ["Nb", 0.6363, 0.6108, 0.9345], ["Nb", 0.8495, 0.6745, 0.8823], ["O", 0.5429, 0.3928, 0.7698]]}, "definitions": "The barrier for holes is the channel's valence edge less the insulator's, and that for electrons is the insulator's conduction edge less the channel's. By our own rule, the glass's valence edge passes over one filled level for every 20 anions, which in oxides usually puts it 0.2 to 0.7 eV under the highest, and with nitrogen can put it further. Its conduction edge passes over up to as many empty levels that are spread over fewer than ten atoms.", "run_times": ["r²SCAN and HSE06 on the channel's crystal (8 atoms): 8 s on 16 vCPUs (Intel Xeon).", "melt, quench and vibrations of the glass with PET-MAD, 6 runs (104 atoms): 812 to 905 s each on 4 vCPUs (Intel Xeon).", "r²SCAN relaxation of the glass in the DFT code, 6 runs (104 atoms): 256 to 833 s each on 16 vCPUs (AMD EPYC, Intel Xeon).", "levels of the glass in the DFT code, once with HSE06 and twice with dielectric-dependent PBE0, 6 runs (104 atoms): 394 to 778 s each on 16 vCPUs (AMD EPYC, Intel Xeon).", "melt and quench of the insulator on the channel with PET-MAD, 10 runs (271 atoms): 576 to 1,947 s each on 16 vCPUs (AMD EPYC, Intel Xeon).", "r²SCAN relaxation of the stack in the DFT code, 10 runs (367 atoms): 253 to 1,104 s each on 16 vCPUs (AMD EPYC, Intel Xeon)."]}